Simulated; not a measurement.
{"formula": "BaPdIrO6", "space_group": "P312", "property": "orbital make-up of the electronic states", "method": {"name": "r²SCAN, with Löwdin's projections of the states", "program": "our DFT code", "known_error": "In our tests on 61 crystals, our DFT code and VASP agreed within 0.05 eV on a centre and 1 point on a share nine times in ten, but another choice of orbitals often changes a share by 10 to 60% of itself, and typically moves a centre by 0.1 eV, or by 0.3 for an early metal's d and 0.7 for a metal's p."}, "notes": ["Our DFT code projects the states on free atoms' orbitals, made orthogonal by Löwdin's method, and our own script averages over energy, so counts and shares are approximate.", "A shell's centre is the mean energy of the middle 80% of its filled states, over all its element's atoms, and its marks are the means around their 10% and 90% points. Its count includes its share of the bonds, so a formally empty shell has one too.", "What a shell has below the lowest energy that is counted, as in the 2s bands of N, O and F, is left out, so its count can be short.", "Energies are from the valence-band top, and states are counted down to −12 eV, or −17 for Ba 5p. A shell may have gaps between its marks, so its centre is a mean and needn't be a level. Weight in a distant band can pull a mark far out, and the centre too.", "The shares of the highest filled and the lowest empty state are means over any states that are degenerate with them. Those within 0.3 eV can differ, since a flatter band nearby can outweigh that state.", "The rest of the states lies in shells that aren't named, such as most elements' outer s, or in no orbital, as between the atoms. Most metals' empty p shells aren't projected on, so their neighbours' counts and shares take in part of that weight.", "The empty d shell of Ba is projected on for the shares, and not for the counts.", "The d shell of Ba is wide enough to take in part of the neighbours' states, so its weight in the filled states can be too high.", "These states are calculated without spin–orbit coupling, which would split Ba 5p and Ir 5d.", "The remaining notes are on the crystal's structure and ground state.", "The magnetic orders were compared without spin–orbit coupling, which is strong on Ir, and can change which is lowest.", "r²SCAN can choose the wrong magnetic order, or give one to a crystal that really has none."], "caution": "The crystal's structure or ground state is in some doubt; see the notes after the results.", "structure": {"cell": {"a": 5.228, "c": 5.766}, "sites": [["Ba", "1a", 0, 0, 0], ["Pd", "1d", "1/3", "2/3", 0.5], ["Ir", "1f", "2/3", "1/3", 0.5], ["O", "6l", 0.3784, 0.0094, 0.6859]], "relaxed_in": "r²SCAN", "starting_structure": "a calculated one from the Alexandria database"}, "values": {"filled_shells": {"Ba 5p": {"electrons_per_atom": 5.9, "centre_eV": -11.06, "lower_mark_eV": -11.1, "upper_mark_eV": -9.8}, "Pd 4d": {"electrons_per_atom": 7.8, "centre_eV": -4.08, "lower_mark_eV": -6.7, "upper_mark_eV": -1.0}, "Ir 5d": {"electrons_per_atom": 6.1, "centre_eV": -4.92, "lower_mark_eV": -6.9, "upper_mark_eV": -0.6}, "O 2p": {"electrons_per_atom": 4.9, "centre_eV": -3.35, "lower_mark_eV": -6.5, "upper_mark_eV": -0.9}}, "shares_within_0.3_eV_of_the_valence_band_top_percent": {"O 2p": 58, "Ir 5d": 29, "Pd 4d": 9, "Ba 5d": 1, "the rest": 3}, "shares_within_0.3_eV_of_the_conduction_band_bottom_percent": {"O 2p": 45, "Ir 5d": 43, "Pd 4d": 6, "Ba 5d": 2, "the rest": 3}, "shares_of_the_highest_filled_state_percent": {"O 2p": 61, "Ir 5d": 26, "Pd 4d": 10, "Ba 5d": 1, "the rest": 2}, "shares_of_the_lowest_empty_state_percent": {"Ir 5d": 49, "O 2p": 39, "Ba 5d": 4, "Pd 4d": 3, "the rest": 5}}, "ground_state": {"method": "r²SCAN", "program": "our DFT code", "energy_above_hull_meV_per_atom": 11, "magnetic_order": "antiferromagnetic"}, "notes_on_the_results": {"notes": ["The highest energy at which Ba 5p holds most of the states is −10.83 eV, and the next band begins 3.65 eV above that.", "The remaining notes are on the crystal's structure and ground state.", "Without a U, the gap in r²SCAN of a compound with moments on an open d shell can be several times too narrow."]}, "run_times": {"this_property": ["Our DFT code, r²SCAN single point with density of states, 2 runs (18 atoms, 147 k-points, 720-point k-mesh for the density of states, spin-polarised): 36 to 39 s each on 16 vCPUs (AMD EPYC).", "Of these, the runs added for the analysis of the shells (methods run: r²SCAN) used 9.6 vCPU-minutes.", "Of these, the runs added for the analysis of the band edges (methods run: r²SCAN) used 10 vCPU-minutes.", "A calculation may also rest on runs that weren't added for it."]}}